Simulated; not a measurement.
{"formula": "K2SrPa2O7", "space_group": "I4/mmm", "property": "refractive index and optical absorption", "method": {"name": "r²SCAN with spin–orbit coupling, by independent particles, with the shift that would give HSE06's gap without the coupling, and without excitons, local fields or phonons", "program": "dft", "known_error": "In our tests it missed 15 measured gaps of compounds of Tl, Pb or Bi by 0.4 eV on average, mostly too low, and eight refractive indices were 4% too high."}, "notes": ["Each transition is smeared by 0.1 eV, which limits how well an onset is placed.", "r²SCAN misplaces the f levels of Pa, so the transitions from or to them are unreliable.", "The remaining notes are on the crystal's structure and ground state.", "Few compounds of Pa have been made, so a missing competing phase is likelier than usual.", "Where empty 5f levels set the gap, that in r²SCAN can be far narrower than a hybrid functional's, and we haven't tested it against measurement.", "With spin–orbit coupling a gap in r²SCAN is usually too narrow, so it needn't be nearer the real one than the gap without."], "values": {"refractive_index_at_long_wavelengths": 1.83, "electronic_permittivity": 3.33, "refractive_index_at_589_nm": 1.86, "refractive_index_at_589_nm_by_polarisation": {"across c": 1.84, "along c": 1.89}, "birefringence_at_long_wavelengths": 0.054, "birefringence_at_589_nm": 0.055, "abbe_number": 40, "onset_of_direct_absorption_at_1_per_μm_eV": 5.15, "onset_above_band_gap_eV": 0.47, "onset_of_direct_absorption_at_10_per_μm_eV": 5.97, "direct_absorption_at_589_nm_per_μm": 0, "efficiency_of_an_ideal_solar_cell_0.5_μm_thick_by_direct_absorption_percent": 0.0}, "structure": {"cell": {"a": 4.37, "c": 22.368}, "sites": [["K", "4e", 0, 0, 0.1953], ["Sr", "2a", 0, 0, 0], ["Pa", "4e", 0, 0, 0.4026], ["O", "2b", 0, 0, 0.5], ["O", "4e", 0, 0, 0.312], ["O", "8g", 0, 0.5, 0.0836]], "relaxed_in": "r²SCAN", "starting_structure": "a calculated one from the Alexandria database"}, "ground_state": {"method": "r²SCAN", "program": "dft", "energy_above_hull_meV_per_atom": 49, "magnetic_order": "none"}, "notes_on_the_results": {"notes": ["Every transition is moved up by 1.56 eV, which without the coupling would make the least direct gap 5.18 eV, as in HSE06. The coupling narrows r²SCAN's least direct gap by 0.43 eV, to 3.19 eV, which the shift makes 4.74 eV. It narrows r²SCAN's band gap by 0.48 eV, and the same change turns the 5.17 eV in HSE06 into 4.69 eV.", "Direct absorption that is under 1 per μm, but can still matter in a thick piece, begins at the least direct gap of 4.74 eV.", "The polarisations' onsets lie close together: their spread, from where one reaches 1 per μm to where all do, is 0.02 eV.", "Up to 12 eV, the mean ε₂, smoothed by 0.1 eV, has a peak of 4.9 at 9.9 eV.", "Without the coupling, by the same functional and shift, absorption would reach 1 per μm at 5.53 eV, which is 0.36 eV above its band gap of 5.17 eV; the spread between polarisations would be 0.16 eV; the index at 589 nm would be 1.86; the Abbe number would be 40.0; a film's efficiency would be 0.0%."]}, "run_times": {"this_property": ["r²SCAN single point (12 atoms, 49 k-points): 9 s on 4 vCPUs (Intel Xeon).", "HSE06 single point with band energies (12 atoms, 25 k-points, bands at 5 k-points): 51 s on 16 vCPUs (Intel Xeon).", "r²SCAN+SOC single point with band energies (12 atoms, 49 k-points, with a search for the band edges over many further k-points): 6 s on 16 vCPUs (AMD EPYC).", "r²SCAN+SOC single point with independent-particle optics (12 atoms, 72 k-points, 9,000-point k-mesh for the optics, 144 empty bands): 32 min on 32 vCPUs (Intel Xeon).", "r²SCAN single point with independent-particle optics (12 atoms, 72 k-points, 9,000-point k-mesh for the optics, 120 bands): 35 s on 16 vCPUs (AMD EPYC).", "r²SCAN single point with independent-particle optics (12 atoms, 100 k-points, 50-point k-mesh for the optics, 120 bands, k·p interpolation between the k-points): 52 s on 4 vCPUs (Intel Xeon).", "Together these used 18 vCPU-hours."]}}